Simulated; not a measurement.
{"formula": "CsMgPO4", "space_group": "Pnma", "property": "phonon spectrum", "method": {"name": "harmonic phonons by finite displacements in r²SCAN", "program": "Our DFT code for the forces and phonopy 4.13 for the interpolation, with our own scripts for the force constants and sums", "known_error": "In our tests of r²SCAN, 11 of 136 crystals with a measured structure had an imaginary mode, and in 7 crystals whose lowest mode was at 20i to 73i cm⁻¹, VASP's lay within 9 cm⁻¹ of it."}, "notes": ["The force constants are from frozen waves at 8 distinct wavevectors, on a superlattice that is at least 11 Å across.", "The LO–TO splitting is from Born charges and ε∞ found by perturbation theory in our DFT code with r²SCAN.", "The optical frequencies at Γ are without the shift of the longitudinal modes.", "The zone's boundary is listed only where a wave doubles the cell.", "The dispersion's lines are in the reciprocal axes of the conventional cell, and run from Γ up to the wave that doubles the primitive cell. A point with * is interpolated, which is least sure for the lowest branches, and can make a real mode imaginary. At ζ = 0 the longitudinal modes have their shift for that direction.", "A negative frequency is an imaginary one.", "Wavevectors q are in the reciprocal axes of the conventional cell.", "The remaining notes are on the crystal's structure and ground state.", "The gap in r²SCAN is typically 20 to 30% too narrow, by our tests."], "caution": "Some of these results are doubtful; see the notes after them.", "structure": {"cell": {"a": 8.836, "b": 5.553, "c": 9.781}, "sites": [["Cs", "4c", 0.0005, 0.25, 0.2045], ["Mg", "4c", 0.1805, 0.25, 0.5816], ["P", "4c", 0.2923, 0.25, 0.918], ["O", "4c", 0.2366, 0.25, 0.7697], ["O", "4c", 0.4652, 0.25, 0.9213], ["O", "8d", 0.2306, 0.0247, 0.9915]], "relaxed_in": "r²SCAN", "starting_structure": "a measured one from the Crystallography Open Database"}, "values": {"has_imaginary_modes": true, "most_imaginary_frequency_cm-1": -45, "most_imaginary_at": "Γ", "highest_frequency_cm-1": 1183, "optical_frequencies_at_gamma_cm-1": [-45, -44, 25, 29, 35, 43, 47, 50, 55, 58, 60, 61, 63, 67, 68, 69, 72, 75, 86, 91, 104, 123, 124, 125, 131, 133, 145, 157, 167, 179, 180, 229, 272, 336, 343, 348, 349, 354, 357, 368, 376, 377, 380, 386, 388, 409, 410, 447, 456, 456, 457, 470, 471, 577, 578, 579, 580, 581, 592, 593, 599, 617, 629, 661, 678, 1015, 1021, 1026, 1030, 1035, 1036, 1038, 1038, 1081, 1083, 1091, 1109, 1110, 1144, 1152, 1161], "highest_longitudinal_frequency_at_gamma_cm-1": 1183, "frequencies_at_zone_boundary_cm-1": {"q = (1/2, 0, 0)": [-45, -45, 27, 27, 34, 34, 41, 41, 45, 45, 54, 54, 56, 56, 65, 65, 68, 68, 78, 78, 84, 84, 95, 95, 120, 120, 121, 121, 130, 130, 164, 164, 185, 185, 251, 251, 340, 340, 346, 346, 363, 363, 370, 370, 380, 380, 393, 393, 407, 407, 457, 457, 467, 467, 470, 470, 578, 578, 580, 580, 588, 588, 597, 597, 627, 627, 669, 669, 1018, 1018, 1029, 1029, 1036, 1036, 1038, 1038, 1082, 1082, 1099, 1099, 1148, 1148, 1171, 1171], "q = (0, 1/2, 1/2)": [-25, -25, -23, -23, 20, 20, 47, 47, 49, 49, 56, 56, 60, 60, 61, 61, 63, 63, 98, 98, 121, 121, 124, 124, 145, 145, 148, 148, 170, 170, 172, 172, 239, 239, 258, 258, 336, 336, 339, 339, 354, 354, 357, 357, 372, 372, 383, 383, 418, 418, 425, 425, 471, 471, 481, 481, 563, 563, 573, 573, 597, 597, 600, 600, 646, 646, 647, 647, 1017, 1017, 1017, 1017, 1064, 1064, 1066, 1066, 1091, 1091, 1096, 1096, 1123, 1123, 1156, 1156], "q = (1/2, 1/2, 1/2)": [-21, -21, -21, -21, 48, 48, 48, 48, 51, 51, 51, 51, 59, 59, 59, 59, 73, 73, 73, 73, 125, 125, 125, 125, 141, 141, 141, 141, 171, 171, 171, 171, 250, 250, 250, 250, 339, 339, 339, 339, 354, 354, 354, 354, 378, 378, 378, 378, 420, 420, 420, 420, 480, 480, 480, 480, 570, 570, 570, 570, 598, 598, 598, 598, 643, 643, 643, 643, 1017, 1017, 1017, 1017, 1063, 1063, 1063, 1063, 1088, 1088, 1088, 1088, 1146, 1146, 1146, 1146], "q = (0, 1/2, 0)": [9, 9, 44, 44, 46, 46, 51, 51, 52, 52, 58, 58, 60, 60, 80, 80, 97, 97, 101, 101, 118, 118, 122, 122, 135, 135, 144, 144, 160, 160, 170, 170, 234, 234, 236, 236, 336, 336, 342, 342, 358, 358, 362, 362, 374, 374, 385, 385, 420, 420, 420, 420, 473, 473, 481, 481, 559, 559, 564, 564, 598, 598, 610, 610, 646, 646, 646, 646, 1017, 1017, 1017, 1017, 1062, 1062, 1076, 1076, 1087, 1087, 1095, 1095, 1125, 1125, 1152, 1152], "q = (0, 0, 1/2)": [12, 12, 39, 39, 41, 41, 46, 46, 58, 58, 61, 61, 63, 63, 66, 66, 68, 68, 80, 80, 84, 84, 116, 116, 124, 124, 133, 133, 138, 138, 143, 143, 170, 170, 222, 222, 346, 346, 346, 346, 359, 359, 374, 374, 386, 386, 403, 403, 409, 409, 456, 456, 465, 465, 471, 471, 578, 578, 581, 581, 583, 583, 597, 597, 624, 624, 670, 670, 1021, 1021, 1029, 1029, 1036, 1036, 1038, 1038, 1087, 1087, 1110, 1110, 1144, 1144, 1160, 1160], "q = (1/2, 0, 1/2)": [29, 29, 39, 39, 44, 44, 49, 49, 57, 57, 58, 58, 59, 59, 68, 68, 71, 71, 78, 78, 81, 81, 117, 117, 122, 122, 133, 133, 136, 136, 144, 144, 159, 159, 225, 225, 347, 347, 348, 348, 358, 358, 376, 376, 379, 379, 400, 400, 414, 414, 457, 457, 467, 467, 470, 470, 578, 578, 580, 580, 590, 590, 592, 592, 629, 629, 664, 664, 1022, 1022, 1026, 1026, 1036, 1036, 1038, 1038, 1086, 1086, 1095, 1095, 1147, 1147, 1172, 1172], "q = (1/2, 1/2, 0)": [44, 44, 44, 44, 50, 50, 50, 50, 53, 53, 53, 53, 69, 69, 69, 69, 96, 96, 96, 96, 120, 120, 120, 120, 139, 139, 139, 139, 160, 160, 160, 160, 237, 237, 237, 237, 339, 339, 339, 339, 362, 362, 362, 362, 379, 379, 379, 379, 419, 419, 419, 419, 481, 481, 481, 481, 562, 562, 562, 562, 604, 604, 604, 604, 643, 643, 643, 643, 1017, 1017, 1017, 1017, 1066, 1066, 1066, 1066, 1088, 1088, 1088, 1088, 1144, 1144, 1144, 1144]}, "dispersion_cm-1": {"(ζ, 0, 0)": {"ζ = 0": [-45, -44, 0, 0, 0, 25, 29, 35, 43, 47, 50, 55, 59, 60, 61, 63, 67, 68, 69, 75, 86, 91, 96, 104, 123, 124, 125, 131, 133, 145, 157, 167, 179, 180, 234, 272, 337, 343, 348, 349, 354, 365, 368, 376, 379, 380, 386, 388, 409, 410, 456, 456, 457, 470, 471, 473, 577, 578, 579, 580, 581, 593, 598, 599, 617, 641, 661, 678, 1015, 1021, 1026, 1031, 1035, 1036, 1038, 1038, 1081, 1083, 1109, 1110, 1130, 1144, 1161, 1183], "ζ = 1/4*": [-45, -44, 19, 21, 24, 28, 31, 38, 43, 46, 50, 56, 59, 59, 61, 63, 69, 70, 72, 79, 84, 87, 88, 110, 120, 122, 124, 124, 129, 139, 160, 166, 182, 183, 239, 265, 338, 344, 345, 348, 358, 366, 366, 375, 379, 381, 388, 391, 407, 409, 457, 457, 460, 470, 470, 471, 578, 578, 580, 581, 581, 594, 595, 599, 620, 636, 664, 675, 1016, 1020, 1027, 1031, 1035, 1036, 1038, 1038, 1081, 1083, 1102, 1104, 1138, 1150, 1161, 1180], "ζ = 1/2": [-45, -45, 27, 27, 34, 34, 41, 41, 45, 45, 54, 54, 56, 56, 65, 65, 68, 68, 78, 78, 84, 84, 95, 95, 120, 120, 121, 121, 130, 130, 164, 164, 185, 185, 251, 251, 340, 340, 346, 346, 363, 363, 370, 370, 380, 380, 393, 393, 407, 407, 457, 457, 467, 467, 470, 470, 578, 578, 580, 580, 588, 588, 597, 597, 627, 627, 669, 669, 1018, 1018, 1029, 1029, 1036, 1036, 1038, 1038, 1082, 1082, 1099, 1099, 1148, 1148, 1171, 1171]}, "(0, ζ, 0)": {"ζ = 0": [-44, -42, 0, 0, 0, 25, 29, 35, 43, 47, 50, 55, 59, 60, 61, 63, 67, 68, 72, 75, 86, 91, 92, 104, 123, 124, 125, 131, 145, 146, 157, 167, 179, 180, 229, 272, 337, 343, 348, 349, 357, 368, 376, 376, 377, 380, 386, 388, 409, 410, 447, 456, 456, 470, 471, 497, 578, 578, 579, 580, 581, 592, 593, 599, 617, 629, 661, 678, 1015, 1021, 1026, 1030, 1036, 1038, 1038, 1081, 1083, 1091, 1108, 1109, 1110, 1144, 1152, 1161], "ζ = 1/4*": [-9, 17, 30, 33, 40, 44, 45, 46, 47, 52, 53, 53, 58, 60, 64, 70, 74, 74, 92, 101, 111, 113, 118, 126, 126, 131, 142, 144, 148, 163, 165, 173, 182, 195, 211, 254, 337, 343, 348, 350, 358, 361, 368, 372, 376, 382, 384, 386, 404, 413, 435, 444, 467, 473, 476, 490, 559, 560, 569, 574, 595, 595, 602, 614, 628, 631, 657, 667, 1016, 1017, 1020, 1023, 1052, 1052, 1056, 1081, 1081, 1092, 1101, 1103, 1115, 1141, 1145, 1157], "ζ = 1/2": [9, 9, 44, 44, 46, 46, 51, 51, 52, 52, 58, 58, 60, 60, 80, 80, 97, 97, 101, 101, 118, 118, 122, 122, 135, 135, 144, 144, 160, 160, 170, 170, 234, 234, 236, 236, 336, 336, 342, 342, 358, 358, 362, 362, 374, 374, 385, 385, 420, 420, 420, 420, 473, 473, 481, 481, 559, 559, 564, 564, 598, 598, 610, 610, 646, 646, 646, 646, 1017, 1017, 1017, 1017, 1062, 1062, 1076, 1076, 1087, 1087, 1095, 1095, 1125, 1125, 1152, 1152]}, "(0, 0, ζ)": {"ζ = 0": [-45, -44, 0, 0, 0, 25, 29, 35, 43, 47, 50, 59, 60, 61, 62, 63, 68, 69, 72, 73, 75, 91, 100, 104, 123, 125, 126, 131, 133, 145, 157, 167, 179, 180, 229, 272, 337, 343, 348, 349, 354, 357, 368, 377, 380, 380, 388, 409, 410, 418, 447, 456, 457, 470, 471, 482, 577, 578, 579, 580, 581, 592, 596, 599, 617, 629, 661, 678, 1015, 1026, 1027, 1030, 1035, 1036, 1038, 1038, 1083, 1091, 1109, 1110, 1134, 1152, 1160, 1161], "ζ = 1/4*": [-25, 18, 22, 29, 32, 37, 38, 44, 44, 47, 53, 58, 60, 61, 62, 68, 68, 70, 73, 75, 82, 96, 99, 110, 113, 123, 125, 135, 143, 144, 145, 159, 168, 193, 210, 255, 340, 344, 348, 351, 352, 365, 365, 379, 379, 388, 390, 407, 407, 417, 452, 456, 457, 470, 471, 477, 577, 578, 579, 580, 581, 590, 594, 600, 620, 627, 664, 675, 1017, 1025, 1028, 1030, 1035, 1036, 1038, 1038, 1084, 1090, 1109, 1110, 1137, 1150, 1160, 1160], "ζ = 1/2": [12, 12, 39, 39, 41, 41, 46, 46, 58, 58, 61, 61, 63, 63, 66, 66, 68, 68, 80, 80, 84, 84, 116, 116, 124, 124, 133, 133, 138, 138, 143, 143, 170, 170, 222, 222, 346, 346, 346, 346, 359, 359, 374, 374, 386, 386, 403, 403, 409, 409, 456, 456, 465, 465, 471, 471, 578, 578, 581, 581, 583, 583, 597, 597, 624, 624, 670, 670, 1021, 1021, 1029, 1029, 1036, 1036, 1038, 1038, 1087, 1087, 1110, 1110, 1144, 1144, 1160, 1160]}}, "density_of_states": {"bin_width_cm-1": 100, "percent_of_modes": [23, 15, 3, 14, 10, 8, 6, 0, 0, 0, 14, 5], "percent_imaginary": 1.2}, "mean_frequency_cm-1": null, "zero_point_energy_meV_per_atom": null, "vibrational_entropy_J_per_K_mol_atoms": null, "isochoric_heat_capacity_J_per_K_mol_atoms": null}, "ground_state": {"method": "r²SCAN", "program": "our DFT code", "energy_above_hull_meV_per_atom": 0, "magnetic_order": "none"}, "notes_on_the_results": {"notes": ["There are imaginary modes at 4 of the 8 wavevectors that were calculated. The lowest calculated mode is 45i cm⁻¹ at Γ. It has 91% of its kinetic energy on O. O moves furthest. So the crystal would distort at 0 K, unless zero-point motion prevents it. Heat can make such a structure stable, which harmonic phonons can't show.", "The sums over the modes don't count as values, since they need every mode to be real. With every imaginary mode, which is 1.2% of all, taken as a real one of the same size, the sums over the zone give a mean frequency of 429 cm⁻¹, a zero-point energy of 79.8 meV per atom, and at 298 K an entropy of 24.8 and a heat capacity of 17.4 J/(K·mol of atoms). The lowest gap in the spectrum runs from 272 to 333 cm⁻¹."]}, "run_times": {"this_property": ["Our DFT code, r²SCAN single point (28 atoms, 32 k-points): 26 s on 4 vCPUs (AMD EPYC).", "Our DFT code, r²SCAN single point, 109 runs: from 10 s (28 atoms, 32 k-points) to 34 s (56 atoms, 16 k-points) on 16 vCPUs (AMD EPYC), summing to 35 min.", "Our DFT code, r²SCAN DFPT permittivity and Born charges with their ground state (28 atoms, 24 k-points, further k-points of its own for the field's response): 3.1 min on 4 vCPUs (AMD EPYC 7R43).", "phonopy, phonon spectrum and thermal properties from given force constants (28 atoms): 6 s on 4 vCPUs (AMD EPYC).", "phonopy, phonon density of states from given force constants (28 atoms): 3 s on 4 vCPUs (AMD EPYC).", "phonopy, phonon dispersion from given force constants (28 atoms): 2 s on 4 vCPUs (AMD EPYC).", "Together these used 9.5 vCPU-hours."]}}